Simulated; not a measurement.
{"property": "hyperfine couplings of a paramagnetic defect, as ESR and ENDOR would see them", "host": "β-Si₃N₄", "formula": "Si3N4", "defect": "C on a site of Si", "symbol": "C_Si", "charge": 1, "spin_S": "1/2", "method": "Every coupling is calculated by DFT, and not measured, in the plane-wave PAW program VASP 6.6.1 (a patched build), with the tensors as in Szász, Hornos, Marsman and Gali (Phys. Rev. B 88, 075202). Each is under its method's name: the screened hybrid HSE06; DD-PBE0, an unscreened hybrid with a share of 1/ε∞ = 0.248 of exact exchange (with ε∞ from r²SCAN in our DFT code); the meta-GGA r²SCAN; or the GGA PBEsol. With less exact exchange a trapped carrier tends to spread further. The cell has 168 sites, on r²SCAN's lattice from our DFT code, with the Γ point alone, a cutoff of 400 eV and the PAW files C, N and Si_GW. The starting structure and the spin came from an earlier search over sites, shapes and spins, in r²SCAN and HSE06 in our DFT code. HSE06 relaxed it at that spin, aiming at forces under 0.05 eV/Å. Each method was then made self-consistent at that one structure and spin, from HSE06's orbitals. The contact term includes VASP's perturbative term for the core's polarisation at C and N, which VASP finds with a GGA's potential in every method. It leaves out the frozen core's polarisation at Si. The calculation is scalar-relativistic, with no spin–orbit coupling, and so has no g shift and no orbital term. It has no vibrations either. Nuclear spins, moments and abundances are from EasySpin's table, after Stone (IAEA INDC(NDS)-0658 and 0650).", "lab_check": "For nuclei other than transition-metal guests' own, the method passed its check against 73 measured couplings of 45 centres: HSE06's median error in a coupling's size was 7%, with 65 within 30%. DD-PBE0's was 7%, r²SCAN's 10% and PBEsol's 19%. HSE06's median error in 16 measured quadrupole couplings' sizes was 8%, and 58 of 71 centres had the point group of their source's model. Signs weren't checked, and many of the measured values were read from abstracts or from others' tables. Another 8 measured centres have no finished calculation.", "known_error": "In tests in HSE06 on a few centres, the largest coupling of the atom with the most spin changed by up to 7% in a cell twice as large (5 centres, in SiC, AlN, Si₃N₄ and HfO₂), by up to 3% with a higher cutoff and finer grids (9 centres), and by under 1% when relaxed further (10). In the first two of those tests, weaker couplings changed by up to 11% and 6%. All of those were at the Γ point. For five more centres in smaller cells of InGaZnO₄, In₂O₃ and ZnO, three of them at a mean-value point, the higher cutoff and finer grids changed none by over 4%. In narrower gaps the spin reaches further, and the errors are larger: for Se⁺ in Si, in PBEsol, 512 sites on a mesh changed the nearest Si's coupling by about 20%, and a weaker one by over a factor of two. Each PAW file was tested on a few small radicals or free ions, against all-electron X2C in PySCF in the same functional, with the coupling's operator by our own code. Each isotope below has VASP's error in a for the worst test with s-like spin, and for the worst with pure p or d spin, whose a comes from polarisation alone, where there was such a test. Those errors are percentages of the all-electron HSE06 value, and a positive one lies on the side away from zero. With p or d spin, much of r²SCAN's and PBEsol's difference from HSE06 in a is this error in the core's treatment, so b and the atoms' spins compare the functionals more fairly. The field gradients weren't tested in that way. Quadrupole couplings of B, Zn, Ga, Ge and In may be somewhat off. Searching 61 defects again, with three times the random moves, found a lower state at 7 of their 183 stable charges (4%).", "definitions": "Couplings are for H = S·A·I, with the state's whole spin S, and include the sign of the isotope's magnetic moment. The isotropic part a is the contact term. The axial part b is half of the dipolar principal value of largest size, so an axial tensor has a + 2b along its axis and a − b across it. At g = 2, 28.0 MHz splits a line by 1 mT. Vzz is the electric field gradient's principal value of largest size, and η is |Vxx − Vyy|/|Vzz|. In the methods other than HSE06, b and Vzz are from the principal values whose axes lie nearest to HSE06's. An atom's spin is the net spin, in electrons, of all the space that is nearer to it than to any other atom, so a vacancy's is shared among its neighbours. The parts by angular momentum are those within its PAW sphere, which misses much of a diffuse orbital and can take in some of a neighbour's. Places are in Å from the defect's middle. They and the axes are in the Cartesian frame of the primitive cell below. A small v is a vacancy.", "structure_in_HSE06": {"in_words": "One C lies 0.67 Å from a 4-fold site of Si, with 3 N at 1.37 to 1.40 Å.", "atoms_as_element_x_y_z_spin": ["C 0.00 0.00 0.00 0.00", "N -1.37 0.13 0.00 0.00", "N 0.69 0.01 1.22 0.00", "N 0.69 0.01 -1.22 0.00", "N -0.19 -2.50 0.00 0.79"]}, "spin_on_all_atoms_by_element": {"HSE06": {"C": 0.0, "N": 0.98, "Si": 0.02}, "DD-PBE0": {"C": 0.0, "N": 0.98, "Si": 0.02}, "r²SCAN": {"C": 0.0, "N": 0.99, "Si": 0.01}, "PBEsol": {"C": 0.0, "N": 0.97, "Si": 0.03}}, "isotopes": {"¹³C": {"I": "1/2", "γ/2π_MHz/T": 10.708, "natural_abundance_percent": 1.07, "tests_on_radicals": {"with s-like spin": {"all_electron_a_in_HSE06_MHz": 288, "VASP's_error_percent": {"HSE06": 1, "r²SCAN": 9, "PBEsol": 5}}, "with pure p spin": {"all_electron_a_in_HSE06_MHz": 83.2, "VASP's_error_percent": {"HSE06": 5, "r²SCAN": 40, "PBEsol": 19}}, "VASP's_error_in_b_in_HSE06_percent": 3}}, "¹⁴N": {"I": "1", "γ/2π_MHz/T": 3.078, "Q_barn": 0.02044, "natural_abundance_percent": 99.632, "tests_on_radicals": {"with s-like spin": {"all_electron_a_in_HSE06_MHz": 127, "VASP's_error_percent": {"HSE06": 2, "r²SCAN": 13, "PBEsol": 5}}, "with pure p spin": {"all_electron_a_in_HSE06_MHz": 26.2, "VASP's_error_percent": {"HSE06": 6, "r²SCAN": 67, "PBEsol": 22}}, "VASP's_error_in_b_in_HSE06_percent": 3}}, "²⁹Si": {"I": "1/2", "γ/2π_MHz/T": -8.465, "natural_abundance_percent": 4.6832, "tests_on_radicals": {"with s-like spin": {"all_electron_a_in_HSE06_MHz": -416, "VASP's_error_percent": {"HSE06": 1, "r²SCAN": -5, "PBEsol": 2}}, "with pure p spin": {"all_electron_a_in_HSE06_MHz": -145, "VASP's_error_percent": {"HSE06": 3, "r²SCAN": -15, "PBEsol": 8}}, "VASP's_error_in_b_in_HSE06_percent": -1}}}, "about_the_shells": "No symmetry was imposed on the runs. The approximate point group has those of the crystal's operations that keep the nearby atoms within 0.07 Å (0.2 Å in a flexible network, if its bonds match), and the main spins and their couplings within 15%, in HSE06 or on a mesh if one was run. Spins and tensors are averaged over it, since the supercell and its k-point often have less symmetry than the defect. Where they split like nuclei by more than that, the group found is too low. A shell is the nuclei of one element that lie about as far from the defect's middle and whose principal values match within about 5% of the largest, by symmetry or by chance. Its values are their mean, and its place, neighbours and axis are those of one of them. Only the defect's own atoms, those with the most spin and the most strongly coupled are given, and none that lies nearly as close to the defect's image in the next cell. The values are for one frozen structure, whose spin can be gathered on fewer atoms than ESR finds. A real centre that hops or tunnels between like distortions shows their average, and one on another of the host's sites may differ.", "approximate_point_group": "Cs", "shells": [{"nucleus": "¹³C", "count": 1, "role": "the defect's own", "place_Å": "0.00 0.00 0.00", "from_the_nearest_atom_with_the_most_spin_Å": 2.51, "neighbours": "3 N at 1.37 to 1.40 Å", "spin_on_each_atom": {"HSE06": -0.001, "DD-PBE0": -0.001, "r²SCAN": -0.002, "PBEsol": -0.002}, "isotropic_a_MHz": {"HSE06": 0.31, "DD-PBE0": 0.3, "r²SCAN": 0.31, "PBEsol": 0.14}, "core's_part_of_a_in_HSE06_MHz": -0.07, "axial_b_MHz": {"HSE06": 0.84, "DD-PBE0": 0.84, "r²SCAN": 0.78, "PBEsol": 0.62}, "principal_values_in_HSE06_MHz": [1.98, -0.7, -0.36], "axis_of_b_in_HSE06": "0.07 1.00 0.00"}, {"nucleus": "¹⁴N", "count": 1, "role": "the one with the most spin in HSE06", "place_Å": "-0.19 -2.50 0.00", "neighbours": "2 Si at 1.72 to 1.73 Å", "spin_on_each_atom": {"HSE06": 0.786, "DD-PBE0": 0.787, "r²SCAN": 0.756, "PBEsol": 0.655}, "spin_in_its_sphere_in_HSE06": {"s": 0.019, "p": 0.512}, "isotropic_a_MHz": {"HSE06": 24.9, "DD-PBE0": 24.5, "r²SCAN": 47.5, "PBEsol": 17.3}, "core's_part_of_a_in_HSE06_MHz": -37.1, "axial_b_MHz": {"HSE06": 37.4, "DD-PBE0": 37.5, "r²SCAN": 36.7, "PBEsol": 31.0}, "principal_values_in_HSE06_MHz": [99.6, -12.9, -12.1], "axis_of_b_in_HSE06": "0.00 0.00 1.00", "quadrupole_coupling_eQVzz/h_MHz": {"HSE06": 5.09, "DD-PBE0": 5.11, "r²SCAN": 4.83, "PBEsol": 4.07}, "η_in_HSE06": 0.62}, {"nucleus": "²⁹Si", "count": 1, "place_Å": "1.24 -3.47 0.00", "from_the_nearest_atom_with_the_most_spin_Å": 1.73, "neighbours": "4 N at 1.73 Å", "spin_on_each_atom": {"HSE06": 0.007, "DD-PBE0": 0.007, "r²SCAN": 0.004, "PBEsol": 0.008}, "spin_in_its_sphere_in_HSE06": {"s": -0.004, "p": -0.007, "d": 0.009}, "isotropic_a_MHz": {"HSE06": 32.0, "DD-PBE0": 31.9, "r²SCAN": 32.2, "PBEsol": 25.2}, "axial_b_MHz": {"HSE06": 0.52, "DD-PBE0": 0.52, "r²SCAN": 0.42, "PBEsol": 0.64}, "principal_values_in_HSE06_MHz": [33.0, 31.8, 31.1], "axis_of_b_in_HSE06": "0.69 0.73 0.00"}, {"nucleus": "²⁹Si", "count": 1, "place_Å": "-1.80 -3.13 0.00", "from_the_nearest_atom_with_the_most_spin_Å": 1.72, "neighbours": "4 N at 1.72 to 1.73 Å", "spin_on_each_atom": {"HSE06": 0.011, "DD-PBE0": 0.011, "r²SCAN": 0.007, "PBEsol": 0.012}, "spin_in_its_sphere_in_HSE06": {"s": -0.003, "p": -0.006, "d": 0.01}, "isotropic_a_MHz": {"HSE06": 30.4, "DD-PBE0": 30.4, "r²SCAN": 30.7, "PBEsol": 23.4}, "axial_b_MHz": {"HSE06": 0.69, "DD-PBE0": 0.69, "r²SCAN": 0.69, "PBEsol": 0.76}, "principal_values_in_HSE06_MHz": [31.8, 30.3, 29.2]}, {"nucleus": "¹⁴N", "count": 2, "place_Å": "-0.16 -2.37 2.77", "from_the_nearest_atom_with_the_most_spin_Å": 2.77, "neighbours": "3 Si at 1.73 to 1.75 Å", "spin_on_each_atom": {"HSE06": 0.067, "DD-PBE0": 0.066, "r²SCAN": 0.076, "PBEsol": 0.093}, "spin_in_its_sphere_in_HSE06": {"s": 0.003, "p": 0.049}, "isotropic_a_MHz": {"HSE06": 6.51, "DD-PBE0": 6.48, "r²SCAN": 8.26, "PBEsol": 5.3}, "core's_part_of_a_in_HSE06_MHz": -3.71, "axial_b_MHz": {"HSE06": 3.91, "DD-PBE0": 3.89, "r²SCAN": 4.43, "PBEsol": 5.02}, "principal_values_in_HSE06_MHz": [14.3, 2.6, 2.59], "axis_of_b_in_HSE06": "0.01 0.05 1.00", "quadrupole_coupling_eQVzz/h_MHz": {"HSE06": -1.9, "DD-PBE0": -1.91, "r²SCAN": -1.8, "PBEsol": -1.53}, "η_in_HSE06": 0.21}, {"nucleus": "¹⁴N", "count": 2, "place_Å": "1.27 -4.40 1.46", "from_the_nearest_atom_with_the_most_spin_Å": 2.8, "neighbours": "3 Si at 1.73 Å", "spin_on_each_atom": {"HSE06": 0.015, "DD-PBE0": 0.015, "r²SCAN": 0.017, "PBEsol": 0.02}, "spin_in_its_sphere_in_HSE06": {"s": 0.001, "p": 0.012}, "isotropic_a_MHz": {"HSE06": 1.25, "DD-PBE0": 1.26, "r²SCAN": 1.42, "PBEsol": 0.56}, "core's_part_of_a_in_HSE06_MHz": -0.9, "axial_b_MHz": {"HSE06": 1.11, "DD-PBE0": 1.11, "r²SCAN": 1.22, "PBEsol": 1.27}, "principal_values_in_HSE06_MHz": [3.48, 0.14, 0.12], "axis_of_b_in_HSE06": "0.67 -0.47 0.57", "quadrupole_coupling_eQVzz/h_MHz": {"HSE06": -2.31, "DD-PBE0": -2.32, "r²SCAN": -2.22, "PBEsol": -2.12}, "η_in_HSE06": 0.09}, {"nucleus": "²⁹Si", "count": 2, "place_Å": "1.22 -3.43 2.89", "from_the_nearest_atom_with_the_most_spin_Å": 3.35, "neighbours": "4 N at 1.73 to 1.75 Å", "spin_on_each_atom": {"HSE06": 0.0, "DD-PBE0": 0.0, "r²SCAN": 0.001, "PBEsol": 0.002}, "spin_in_its_sphere_in_HSE06": {"d": 0.001}, "isotropic_a_MHz": {"HSE06": 2.71, "DD-PBE0": 2.68, "r²SCAN": 3.29, "PBEsol": 3.37}, "axial_b_MHz": {"HSE06": -0.6, "DD-PBE0": -0.6, "r²SCAN": -0.62, "PBEsol": -0.56}, "principal_values_in_HSE06_MHz": [3.37, 3.24, 1.52], "axis_of_b_in_HSE06": "0.51 -0.21 0.84"}, {"nucleus": "²⁹Si", "count": 2, "place_Å": "-1.76 -3.07 2.89", "from_the_nearest_atom_with_the_most_spin_Å": 3.34, "neighbours": "4 N at 1.73 to 1.75 Å", "spin_on_each_atom": {"HSE06": 0.0, "DD-PBE0": 0.0, "r²SCAN": 0.0, "PBEsol": 0.001}, "isotropic_a_MHz": {"HSE06": 2.56, "DD-PBE0": 2.54, "r²SCAN": 3.04, "PBEsol": 3.26}, "axial_b_MHz": {"HSE06": -0.52, "DD-PBE0": -0.52, "r²SCAN": -0.53, "PBEsol": -0.47}, "principal_values_in_HSE06_MHz": [3.12, 3.04, 1.52], "axis_of_b_in_HSE06": "-0.45 -0.25 0.86"}], "agreement_between_methods": {"about": "Each is against HSE06. The overlap is 1 − Σ|s − s′|/Σ(|s| + |s′|) over all atoms, and is 1 where their spins are the same. The counts and the mean are over the shells above that have a principal value of 5 MHz or more in HSE06, and the mean is of the changes' sizes, in the principal value whose axis lies nearest to that of HSE06's largest. DD-PBE0 has nearly HSE06's share of exact exchange in this host, so their agreement is little test.", "DD-PBE0": {"overlap_of_the_atoms'_spins": 1.0, "shells_with_the_same_sign_of_a": "4 of 4", "same_strongest_shell": true, "mean_change_in_the_largest_principal_value_percent": 0}, "r²SCAN": {"overlap_of_the_atoms'_spins": 0.96, "shells_with_the_same_sign_of_a": "4 of 4", "same_strongest_shell": true, "mean_change_in_the_largest_principal_value_percent": 10}, "PBEsol": {"overlap_of_the_atoms'_spins": 0.87, "shells_with_the_same_sign_of_a": "4 of 4", "same_strongest_shell": true, "mean_change_in_the_largest_principal_value_percent": 17}}, "host_crystal": {"space_group": "P6_3/m", "primitive_cell_Å": ["0.0000 0.0000 -2.9061", "3.8027 -6.5865 0.0000", "-7.6055 0.0000 0.0000"], "supercell_matrix": [[0, 2, 1], [0, 1, -1], [-4, -1, 0]], "nearest_image_Å": 13.2}, "run_times": ["a rough start in PBEsol or PBEsol+U, an HSE06 relaxation, and the couplings in HSE06 and then in the three other methods, in VASP (168 atoms): 4,761 s on 16 vCPUs (AMD EPYC)."]}